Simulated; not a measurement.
{"formula": "Ca3HoSb3", "space_group": "Cc", "property": "relaxed structure and formation energy", "method": {"name": "r²SCAN+rVV10", "program": "our DFT code"}, "notes": ["A learned potential took the relaxation's first steps, and DFT finished it. No distortion of lower symmetry was looked for, except any that an order of spins or orbitals brings, so the crystal may be unstable against one.", "The values with spin–orbit coupling rest on a further run, with no atom moved. All the others leave it out.", "The hull is built from a list of measured and predicted phases of these elements, in the same method. Most of those were relaxed by a learned potential and then loosely by DFT, which in a few left the potential's cell as it was.", "A label such as Ca1 counts that element's sites, in the structure's order.", "Our list of phases has no other structure of this formula, so none was compared.", "Ho is calculated as trivalent, with its 4f electrons held in the core, so their moment and levels are left out. Its PAW file is pslibrary's, regenerated with an added f projector that was set by agreement with VASP.", "Holding 4f in the core leaves false steps in formation energy from one lanthanide to the next. The energy above the hull mostly cancels these steps. A frozen 4f shell overstates the lanthanides' contraction. In our r²SCAN tests against measured cells, insulators' volumes were typically 2% too large with Pr or Nd and 1 to 2% too small with Dy to Tm, against 0.5% too large with Y, La or Lu.", "Without spin–orbit coupling, a narrow gap in r²SCAN+rVV10 of a compound of Sb, Te, Hg or Tl can be too wide as well as too narrow.", "With spin–orbit coupling a gap in r²SCAN+rVV10 is usually too narrow, so it needn't be nearer the real one than the gap without.", "Its values with spin–orbit coupling are our DFT code's without it, plus the changes that VASP finds in r²SCAN, since our DFT code can't add it with our PAW files that hold 4f electrons in the core."], "values": {"formation_energy_eV_per_atom": -1.285, "energy_above_hull_meV_per_atom": 0, "band_gap_eV": 0.76, "gap_is_direct": false, "least_direct_gap_eV": 0.99, "density_g_per_cm3": 5.29, "volume_Å3_per_atom": 29.15, "magnetic_order_without_4f_moments": "none", "formation_energy_with_spin_orbit_eV_per_atom": -1.282, "band_gap_with_spin_orbit_eV": 0.58, "least_direct_gap_with_spin_orbit_eV": 0.79, "dimensions_of_bonding": 3, "is_polar": true, "nearest_neighbours_Å": {"Ho–Sb": 3.06, "Ca–Sb": 3.11}, "neighbours": {"Ca1, Ca2 and Ca3": "6 Sb at 3.11 to 3.41 Å, 2 Ca at 3.54 to 3.55 Å and 1 Ho at 3.62 to 3.63 Å", "Ho": "6 Sb at 3.06 to 3.32 Å and 3 Ca (2 at 3.62 and 1 at 3.63 Å)", "Sb1 and Sb2": "2 Ho at 3.06 to 3.29 Å and 6 Ca at 3.12 to 3.40 Å", "Sb3": "6 Ca at 3.11 to 3.41 Å and 2 Ho at 3.30 and 3.32 Å"}, "lowest_mixture_of_other_formulas": [{"formula": "Ca16Sb11", "space_group": "P-42_1m", "share_of_atoms": 0.551, "formation_energy_eV_per_atom": -1.224, "structure_is_from": "Alexandria"}, {"formula": "HoSb", "space_group": "Fm-3m", "share_of_atoms": 0.286, "formation_energy_eV_per_atom": -1.372, "structure_is_from": "the Materials Project"}, {"formula": "Ca5Sb3", "space_group": "Pnma", "share_of_atoms": 0.163, "formation_energy_eV_per_atom": -1.196, "structure_is_from": "the Materials Project"}], "energy_above_that_mixture_meV_per_atom": -23}, "structure": {"cell": {"a": 9.353, "b": 13.131, "c": 8.121, "beta": 125.07}, "sites": [["Ca", "4a", 0, 0.0005, 0], ["Ca", "4a", 0.1, 0.2481, 0.2121], ["Ca", "4a", 0.3141, 0.1791, 0.847], ["Ho", "4a", 0.0682, 0.4264, 0.8522], ["Sb", "4a", 0.2408, 0.3811, 0.603], ["Sb", "4a", 0.3188, 0.06, 0.483], ["Sb", "4a", 0.4268, 0.31, 0.2226]], "relaxed_in": "r²SCAN+rVV10", "before_relaxation": {"source": "a guess, made by putting other elements into another crystal's structure, and relaxing or resizing it with learned potentials", "space_group": "Cc", "cell": {"a": 9.429, "b": 13.233, "c": 8.183, "beta": 124.99}, "sites": [["Ca", "4a", 0, 0.0005, 0], ["Ca", "4a", 0.1032, 0.2493, 0.2164], ["Ca", "4a", 0.3138, 0.18, 0.851], ["Ho", "4a", 0.0671, 0.4285, 0.854], ["Sb", "4a", 0.2413, 0.3813, 0.6052], ["Sb", "4a", 0.3193, 0.0604, 0.485], ["Sb", "4a", 0.4284, 0.3103, 0.2262]]}}, "notes_on_the_results": {"notes": ["The formation energy is relative to fcc Ca, hcp Ho (taken without spin, though weak 5d moments would lower that metal by about 20 meV per atom in r²SCAN with 4f frozen) and rhombohedral Sb.", "The relaxed crystal is itself among the listed phases, one built by analogy with a form of Eu₃DySb₃.", "No moments survive from a start with parallel spins.", "The band gap is indirect, from Γ to a point near k = (0.25, 0.58, −0.58). The least direct gap lies at Γ. Here k is in the reciprocal axes of the conventional cell.", "In VASP's r²SCAN, the gap with spin–orbit coupling is 0.60 eV, against 0.78 eV without it. Its band edges weren't searched for again with spin–orbit coupling, so its gap with that may be too wide."], "on_the_method": {"known_error": "On compounds with a large volume per atom in our tests, it missed measured formation enthalpies by 0.06 eV per atom and volumes by 1.7% on average. Its competing phases and elements may have used any of our builds. Put on one zero, their energies agreed within 0.13 meV per atom in nine of ten, but about one magnetic run in fifty ended in another state."}}, "run_times": {"relaxation_and_ground_state": ["The learned potential PET-OMat, first guess at the structure, which DFT may not use (14 atoms): 6 s on 4 vCPUs (Intel Xeon).", "Our DFT code, r²SCAN+rVV10 single point (14 atoms, 3×3×3 k-mesh, spin-polarised): 46 s on 4 vCPUs (Intel Xeon).", "Our DFT code, r²SCAN+rVV10 single point, 2 runs (14 atoms): 20 s (96 k-points) and 34 s (128 k-points) on 16 vCPUs (Intel Xeon).", "Our DFT code, r²SCAN+rVV10 relaxation (14 atoms, 45 k-points, 5 steps): 26 s on 16 vCPUs (Intel Xeon).", "Our DFT code, r²SCAN+rVV10 single point with band energies, 5 runs (14 atoms, 60 k-points): from 22 s (bands at 6 k-points) to 36 s (bands at 85 k-points) on 16 vCPUs (Intel Xeon), summing to 2.4 min."]}}